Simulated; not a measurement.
{"material": "amorphous SiO₂/largely crystalline HfO₂ with an oxide layer of 75% Sr and 25% Nb", "family": "dipole layers between amorphous silica and largely crystalline hafnia", "design": {"dopant": "Nb", "codopant": "Sr", "share": 75}, "added_cations_1e14_per_cm2": {"Nb": 1.81, "Sr": 5.44}, "method": "Learned potentials made this structure. NEP89 quenched the two films, and PET-MAD relaxed them, and then, with every mass set to 25 u, melted the middle of the stack at 5000 K, held it at 3200 K for 4.5 ps, cooled it to 1400 K in 9 ps and then to 100 K, and relaxed it. r²SCAN at 500 eV (PAW, Γ point, dipole correction) then relaxed it for up to 12 steps, towards 0.12 eV/Å. Atoms tagged 0 stayed where the potentials put them, and those tagged 2 moved as one body. The undoped stacks' and crystalline oxides' values were calculated beforehand in the DFT code, with the same PAW files. A threshold shift is the vacuum step of a blank, which is the same stack with a layer of HfO₂, less this stack's.", "check_against_measurements": "This method missed its check: for six elements, differences between mean shifts were 0.32 V off, where 0.25 was allowed and predicting no change gives 0.44. That supports a large change's direction, and not its size. The other quantities are unchecked. No measured shift was compared for Nb. Measured with Sr alone, in other stacks: the most negative of five caps of unknown dose (Kirsch et al., Applied Physics Letters, 2008), whose shifts were 0.25 to 0.6 V in size (Sivasubramani et al., VLSI Symposium 2007).", "limits": "There is no silicon channel, gate metal or fixed charge, and the layer was put at the interface by hand. The potentials have no explicit long-range electrostatics. PET-MAD's energies favour large dipoles more than r²SCAN's do, so it probably exaggerates differences between layers. The slab's free faces can set its gap. The melt's height is fixed by an assumed volume for each oxide, which the added thickness mostly repeats.", "note": "This is one small glass. Its step scatters from glass to glass by 0.6 to 1.2 V, depending on the layer, so only the mean of many is a prediction. A state's shares are as the DFT code divides it among the atoms, and another division would give other shares.", "zero_of_the_shifts": "The blank only adds HfO₂ to HfO₂, which should shift nothing, yet its vacuum step lies 0.26 ± 0.05 V from that of the stack with no layer, for an unknown cause. So the zero of these shifts is unsure by about that much, and those from the blank were mostly more negative than the measured ones.", "threshold_shift_of_all_cells_V": {"mean": -0.974, "standard_error": 0.083, "cells": 128, "mean_from_the_stack_with_no_layer": -0.709}, "r2SCAN": {"vacuum_step_hafnia_less_silica_eV": 0.53, "slab_gap_eV": 2.707, "highest_filled_state_shares": {"O": 0.95, "Si": 0.02, "Hf": 0.01, "Nb": 0.0, "Sr": 0.01}, "lowest_empty_state_shares": {"O": 0.53, "Si": 0.46, "Hf": 0.0, "Nb": 0.0, "Sr": 0.0}, "threshold_shift_V": -1.557, "largest_force_left_eV_per_angstrom": 0.116, "dopants": {"Nb": {"effective_coordination_number": 3.83, "oxygen_bond_angstrom": 1.872, "share_of_its_oxygens_on_Si": 0.4, "share_of_its_oxygens_on_Hf": 0.3}, "Sr": {"effective_coordination_number": 4.95, "oxygen_bond_angstrom": 2.494, "share_of_its_oxygens_on_Si": 0.35, "share_of_its_oxygens_on_Hf": 0.57}}, "Si_O_Si_bridges": 43, "oxygens_on_one_Si": 10, "O_O_bonds": 0}, "structure_from_the_learned_potentials": {"cell_angstrom": [10.5, 10.5, 29.0], "elements": "O Si O Si O O O O O O Si O Si O O O O Si O Si O O O Si O O Si O O O O Si Si Si O O Si O Si O O O O O O O Si Si Si O Si O Si Si O Si O O O O Si O Si Si O O O O O O Si O O Hf O O O O O O O Hf O O Hf O O Hf Hf Hf Hf O O O O O Hf O O O O O Hf O Hf Hf Hf O Hf O Hf Hf O O O Hf O Hf Hf O O O O Hf O O O O O O Hf O O Hf O O Hf O O Hf Hf O O O O Nb O O Sr Sr Nb O O O O Sr O Sr O Sr O Sr O", "tags": "1000110001011011010110111001100111110001110011100010011110000100000001001121121222111222111222112121122121211221121121122122122221122211211222111111111111111111111", "positions_angstrom": [[1.085, 4.01, 9.367], [8.499, 0.38, 6.296], [6.005, 5.307, 7.888], [9.253, 5.872, 6.831], [8.999, 3.08, 11.427], [7.076, 3.314, 9.53], [2.183, 1.842, 8.076], [8.112, 10.235, 7.739], [0.698, 2.908, 6.156], [6.723, 7.196, 12.644], [9.8, 2.844, 7.003], [9.637, 5.595, 10.321], [1.004, 2.377, 9.122], [5.594, 0.103, 7.269], [3.934, 3.163, 12.329], [9.598, 0.695, 11.962], [1.512, 9.627, 7.745], [6.824, 8.347, 11.34], [10.091, 1.973, 8.34], [9.19, 7.033, 9.698], [4.659, 4.201, 9.936], [7.318, 10.379, 5.284], [6.382, 9.914, 9.874], [4.824, 4.265, 11.606], [7.597, 9.496, 12.191], [7.854, 5.862, 5.998], [1.434, 7.113, 5.981], [1.417, 8.871, 11.941], [2.601, 8.308, 9.726], [1.994, 0.681, 5.716], [9.397, 4.352, 7.369], [1.365, 7.855, 10.691], [10.464, 2.388, 11.855], [0.611, 4.949, 10.643], [1.552, 6.254, 10.966], [4.297, 7.809, 13.851], [5.011, 2.874, 6.081], [5.503, 6.865, 5.78], [4.252, 7.87, 5.788], [7.776, 7.59, 10.257], [5.155, 8.32, 11.335], [0.916, 1.746, 10.607], [9.069, 6.907, 8.094], [4.816, 9.271, 5.072], [10.392, 8.074, 10.034], [4.454, 5.766, 12.123], [7.423, 3.017, 11.102], [2.5, 8.381, 8.137], [2.096, 2.129, 6.472], [8.59, 2.023, 6.273], [5.059, 7.201, 12.583], [5.71, 4.23, 5.5], [5.738, 3.947, 8.764], [9.568, 5.005, 16.186], [6.432, 4.02, 11.902], [8.048, 0.531, 12.504], [9.433, 6.384, 15.485], [1.685, 7.072, 7.601], [0.053, 6.23, 5.863], [9.991, 10.393, 5.99], [1.025, 9.971, 6.215], [7.021, 1.49, 11.597], [6.66, 10.376, 8.451], [6.28, 5.552, 6.287], [3.852, 8.416, 7.255], [5.303, 1.534, 5.199], [3.381, 3.003, 6.047], [5.571, 2.79, 7.625], [1.128, 8.597, 5.386], [0.678, 3.977, 11.942], [5.718, 0.02, 5.646], [2.946, 6.941, 5.296], [4.542, 2.604, 19.624], [7.902, 9.324, 18.549], [6.421, 9.223, 22.108], [6.685, 5.272, 18.19], [8.501, 7.589, 19.386], [6.418, 3.976, 22.109], [6.558, 2.566, 17.935], [8.171, 3.65, 23.92], [8.171, 8.901, 23.921], [4.668, 5.09, 22.403], [1.306, 9.81, 16.599], [1.18, 0.048, 20.27], [9.869, 1.339, 19.753], [9.919, 9.224, 22.104], [1.177, 1.208, 23.868], [8.169, 10.339, 22.394], [2.84, 6.373, 19.509], [2.984, 1.447, 19.882], [8.073, 3.793, 18.336], [9.922, 1.249, 21.913], [4.671, 1.208, 23.867], [2.917, 3.977, 22.11], [7.8, 0.815, 14.041], [1.266, 2.484, 19.521], [4.671, 10.338, 22.395], [4.641, 0.044, 20.298], [1.168, 3.648, 23.928], [6.183, 0.052, 18.283], [9.877, 10.209, 18.495], [6.42, 6.5, 21.918], [2.919, 7.754, 23.499], [6.15, 8.203, 19.097], [2.919, 2.501, 23.495], [6.569, 6.394, 19.762], [9.92, 2.503, 23.496], [0.44, 4.184, 15.838], [1.096, 3.529, 17.712], [1.165, 8.901, 23.922], [1.17, 5.088, 22.402], [9.98, 6.279, 19.702], [2.946, 8.447, 19.507], [2.922, 1.254, 21.907], [8.137, 2.5, 19.965], [1.275, 9.36, 18.542], [4.665, 3.648, 23.923], [4.52, 9.17, 18.474], [2.974, 0.431, 16.053], [9.923, 3.973, 22.108], [8.163, 1.211, 23.865], [9.871, 5.083, 17.973], [1.176, 6.46, 23.871], [1.168, 10.34, 22.394], [8.075, 0.033, 20.234], [2.924, 6.504, 21.915], [2.918, 9.228, 22.113], [9.919, 6.5, 21.918], [8.172, 6.46, 23.873], [3.799, 5.479, 15.452], [6.281, 1.487, 19.725], [6.418, 1.25, 21.909], [4.671, 8.897, 23.921], [6.421, 7.752, 23.5], [0.69, 1.876, 13.258], [8.24, 5.164, 20.25], [9.92, 7.756, 23.497], [0.794, 7.445, 18.75], [1.192, 5.384, 20.344], [6.418, 2.502, 23.493], [8.172, 5.09, 22.4], [4.67, 6.457, 23.877], [4.274, 9.312, 16.402], [4.658, 5.647, 20.167], [6.188, 7.016, 15.811], [4.444, 7.175, 15.802], [2.385, 0.057, 14.026], [9.763, 2.388, 17.973], [4.609, 0.919, 12.866], [6.55, 1.036, 16.077], [0.807, 10.314, 13.055], [4.059, 7.08, 17.753], [8.328, 3.965, 16.279], [8.073, 9.606, 16.609], [4.435, 1.478, 15.149], [4.692, 4.162, 17.478], [3.059, 0.266, 18.22], [2.259, 3.844, 14.177], [2.495, 4.847, 18.177], [8.118, 8.047, 14.7], [2.1, 2.243, 16.556], [9.877, 0.704, 16.098], [10.186, 9.588, 14.184]]}, "structure_after_r2SCAN": {"cell_angstrom": [10.5, 10.5, 29.0], "elements": "O Si O Si O O O O O O Si O Si O O O O Si O Si O O O Si O O Si O O O O Si Si Si O O Si O Si O O O O O O O Si Si Si O Si O Si Si O Si O O O O Si O Si Si O O O O O O Si O O Hf O O O O O O O Hf O O Hf O O Hf Hf Hf Hf O O O O O Hf O O O O O Hf O Hf Hf Hf O Hf O Hf Hf O O O Hf O Hf Hf O O O O Hf O O O O O O Hf O O Hf O O Hf O O Hf Hf O O O O Nb O O Sr Sr Nb O O O O Sr O Sr O Sr O Sr O", "tags": "1000110001011011010110111001100111110001110011100010011110000100000001001121121222111222111222112121122121211221121121122122122221122211211222111111111111111111111", "positions_angstrom": [[1.082, 4.002, 9.348], [8.499, 0.38, 6.296], [6.005, 5.307, 7.888], [9.253, 5.872, 6.831], [9.03, 3.064, 11.377], [7.083, 3.306, 9.512], [2.183, 1.842, 8.076], [8.112, 10.235, 7.739], [0.698, 2.908, 6.156], [6.774, 7.128, 12.632], [9.8, 2.844, 7.003], [9.661, 5.597, 10.324], [1.007, 2.372, 9.123], [5.594, 0.103, 7.269], [3.98, 3.094, 12.278], [9.62, 0.666, 11.898], [1.512, 9.627, 7.745], [6.88, 8.278, 11.377], [10.091, 1.973, 8.34], [9.233, 7.032, 9.694], [4.664, 4.195, 9.927], [7.318, 10.379, 5.284], [6.36, 9.976, 9.88], [4.855, 4.228, 11.595], [7.617, 9.474, 12.181], [7.854, 5.862, 5.998], [1.434, 7.113, 5.981], [1.449, 8.833, 11.915], [2.647, 8.296, 9.714], [1.994, 0.681, 5.716], [9.397, 4.352, 7.369], [1.409, 7.828, 10.674], [10.48, 2.367, 11.842], [0.631, 4.933, 10.64], [1.586, 6.23, 10.933], [4.35, 7.81, 13.798], [5.011, 2.874, 6.081], [5.503, 6.865, 5.78], [4.252, 7.87, 5.788], [7.83, 7.608, 10.245], [5.224, 8.254, 11.297], [0.946, 1.726, 10.594], [9.069, 6.907, 8.094], [4.816, 9.271, 5.072], [10.451, 8.062, 9.983], [4.488, 5.725, 12.107], [7.45, 2.999, 11.082], [2.5, 8.381, 8.137], [2.096, 2.129, 6.472], [8.59, 2.023, 6.273], [5.103, 7.152, 12.56], [5.71, 4.23, 5.5], [5.738, 3.947, 8.764], [9.689, 4.914, 16.108], [6.466, 4.008, 11.88], [8.084, 0.512, 12.475], [9.605, 6.307, 15.415], [1.685, 7.072, 7.601], [0.053, 6.23, 5.863], [9.991, 10.393, 5.99], [1.025, 9.971, 6.215], [7.053, 1.476, 11.581], [6.66, 10.376, 8.451], [6.28, 5.552, 6.287], [3.852, 8.416, 7.255], [5.303, 1.534, 5.199], [3.381, 3.003, 6.047], [5.571, 2.79, 7.625], [1.128, 8.597, 5.386], [0.704, 3.949, 11.921], [5.718, 0.02, 5.646], [2.946, 6.941, 5.296], [4.635, 2.486, 19.529], [7.984, 9.207, 18.465], [6.505, 9.099, 22.005], [6.765, 5.158, 18.092], [8.572, 7.465, 19.276], [6.503, 3.852, 22.006], [6.661, 2.443, 17.818], [8.256, 3.526, 23.817], [8.255, 8.777, 23.818], [4.753, 4.966, 22.3], [1.378, 9.727, 16.497], [1.268, -0.071, 20.164], [9.959, 1.23, 19.666], [10.004, 9.1, 22.001], [1.262, 1.084, 23.764], [8.254, 10.215, 22.291], [2.923, 6.274, 19.437], [3.074, 1.34, 19.796], [8.162, 3.682, 18.237], [10.007, 1.125, 21.81], [4.756, 1.084, 23.764], [3.001, 3.853, 22.007], [7.889, 0.813, 14.011], [1.359, 2.378, 19.455], [4.755, 10.214, 22.292], [4.722, -0.071, 20.191], [1.252, 3.524, 23.824], [6.276, -0.062, 18.206], [9.959, 10.115, 18.393], [6.504, 6.376, 21.815], [3.004, 7.63, 23.396], [6.228, 8.088, 19.005], [3.003, 2.377, 23.392], [6.66, 6.28, 19.66], [10.004, 2.379, 23.392], [0.556, 4.082, 15.776], [1.188, 3.453, 17.673], [1.25, 8.777, 23.818], [1.254, 4.964, 22.299], [10.06, 6.176, 19.621], [3.027, 8.343, 19.42], [3.006, 1.13, 21.804], [8.22, 2.387, 19.871], [1.351, 9.252, 18.444], [4.75, 3.524, 23.82], [4.608, 9.075, 18.403], [3.031, 0.341, 15.994], [10.007, 3.849, 22.005], [8.247, 1.087, 23.762], [9.972, 4.988, 17.88], [1.26, 6.336, 23.768], [1.253, 10.216, 22.291], [8.162, -0.088, 20.136], [3.009, 6.38, 21.812], [3.002, 9.104, 22.01], [10.004, 6.376, 21.814], [8.256, 6.336, 23.77], [3.908, 5.399, 15.342], [6.378, 1.375, 19.636], [6.502, 1.126, 21.806], [4.755, 8.773, 23.818], [6.505, 7.628, 23.396], [0.673, 1.85, 13.25], [8.332, 5.039, 20.137], [10.004, 7.632, 23.394], [0.865, 7.351, 18.672], [1.273, 5.262, 20.234], [6.502, 2.378, 23.39], [8.256, 4.966, 22.297], [4.754, 6.333, 23.774], [4.391, 9.262, 16.314], [4.743, 5.543, 20.055], [6.261, 6.945, 15.741], [4.517, 7.098, 15.734], [2.404, 0.041, 13.959], [9.861, 2.305, 17.904], [4.605, 0.827, 12.77], [6.542, 0.864, 15.995], [0.829, 10.294, 13.006], [4.124, 7.011, 17.653], [8.438, 3.887, 16.178], [8.152, 9.509, 16.522], [4.454, 1.43, 15.034], [4.795, 4.047, 17.386], [3.134, 0.159, 18.127], [2.388, 3.688, 14.215], [2.61, 4.756, 18.084], [8.22, 7.926, 14.686], [2.191, 2.158, 16.519], [9.921, 0.659, 16.032], [10.235, 9.535, 14.128]]}, "run_times": ["melt and quench of 2 cells with the learned potential PET-MAD, 64 runs (163 atoms): 3,030 to 8,620 s each on 4 vCPUs (AMD EPYC, Intel Xeon).", "r²SCAN relaxation, 128 runs (163 atoms): 146 to 1,236 s each on 16 vCPUs (AMD EPYC, Intel Xeon).", "HSE06 single point, 4 runs (163 atoms): 432 to 804 s each on 16 vCPUs (AMD EPYC)."]}